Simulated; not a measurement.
{"formula": "Cs2CdHfS4", "space_group": "Fddd", "property": "refractive index and optical absorption", "method": {"name": "r²SCAN+rVV10 by independent particles, moved to HSE06's gap, without excitons, local fields, phonons or spin–orbit coupling", "program": "dft", "known_error": "In our tests on 54 crystals with direct gaps over 1.2 eV, it missed the refractive index measured below the gap by 3% on average, while Abbe numbers were about a quarter too high, and absorption near the edge was often only half the measured."}, "notes": ["The onsets share the error of HSE06's gap. In our tests on 150 semiconductors to which it gave 1 to 4 eV, HSE06 missed the measured gap by 0.3 eV on average, and was up to about 1 eV too narrow in ionic ones.", "The remaining notes are on the crystal's structure and ground state.", "The gap in r²SCAN+rVV10 is typically 20 to 30% too narrow, by our tests."], "structure": {"origin_choice": 2, "cell": {"a": 6.163, "b": 14.086, "c": 24.649}, "sites": [["Cs", "16g", 0.125, 0.125, 0.4462], ["Cd", "8a", 0.125, 0.125, 0.125], ["Hf", "8b", 0.125, 0.125, 0.625], ["S", "32h", 0.104, 0.2768, 0.9292]], "relaxed_in": "r²SCAN+rVV10", "starting_structure": "a calculated one from the Alexandria database"}, "values": {"refractive_index_at_long_wavelengths": 2.0, "electronic_permittivity": 4.0, "refractive_index_at_589_nm": 2.07, "refractive_index_at_589_nm_by_polarisation": {"along a": 2.12, "along b": 2.06, "along c": 2.03}, "birefringence_at_long_wavelengths": 0.084, "birefringence_at_589_nm": 0.094, "abbe_number": 19, "onset_of_direct_absorption_at_1_per_μm_eV": 4.55, "onset_above_band_gap_eV": 0.56, "onset_of_direct_absorption_at_10_per_μm_eV": 4.69, "direct_absorption_at_589_nm_per_μm": 0, "efficiency_of_an_ideal_solar_cell_0.5_μm_thick_by_direct_absorption_percent": 0.0}, "ground_state": {"method": "r²SCAN+rVV10", "program": "dft", "energy_above_hull_meV_per_atom": 69, "magnetic_order": "none"}, "notes_on_the_results": {"notes": ["Every transition is moved up by 0.58 eV, which makes the least direct gap 4.01 eV, as in HSE06. That is also its band gap, to within 0.02 eV.", "The transition across r²SCAN+rVV10's least direct gap, at Γ, is weak: its Kane energy 2|p|²/m is 0.01 eV, as a mean over polarisations (0.04 along a, 0.00 along b and 0.00 along c). That is summed over the 2 transitions within about 0.03 eV of the lowest. The first transition at that point whose mean Kane energy is 1 eV or more lies 0.70 eV higher.", "Direct absorption that is under 1 per μm, but can still matter in a thick piece, begins at the least direct gap of 4.01 eV.", "The polarisations' onsets lie close together: their spread, from where one reaches 1 per μm to where all do, is 0.02 eV.", "Up to 11 eV, the mean ε₂, smoothed by 0.1 eV, has peaks of 6.6 at 5.3 eV, 6.2 at 6.3 eV and 4.1 at 7.7 eV."]}, "run_times": {"this_property": ["HSE06 single point with band energies (16 atoms, 12 k-points, bands at 5 k-points): 28 s on 16 vCPUs (Intel Xeon).", "r²SCAN+rVV10 single point with independent-particle optics (16 atoms, 40 k-points, 190 bands, k·p interpolation between the k-points): 2.3 min on 4 vCPUs (Intel Xeon).", "r²SCAN+rVV10 single point with independent-particle optics (16 atoms, 40 k-points, 1 k-point for the optics, 48 empty bands): 84 s on 4 vCPUs (Intel Xeon).", "Together these used 22 vCPU-minutes."]}}